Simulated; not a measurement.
{"formula": "Y4Ag2InAl", "space_group": "R-3m", "property": "optical response and colour of a metal", "method": {"name": "r²SCAN", "program": "dft", "known_error": "In our tests on 21 metals, its reflectance near 633 nm missed the measured one by 4 percentage points in the median, but by 19 to 28 in copper, TiN and AuAl₂, and in an earlier test by 38 in VN."}, "notes": ["The spectrum is that of independent particles, without local fields or spin–orbit coupling. The free electrons' damping isn't calculated, but taken as 0.1 eV. The transitions between bands are smeared by 0.1 eV, and their lifetimes, which would smooth peaks and dips, are left out.", "A reflectance is a flat surface's at normal incidence, and the colour is that of its mirror reflection in daylight. They and ε are means over polarisations. The film is free-standing and has that mean ε, and the sunlight is AM1.5G. The sphere is far smaller than the wavelength, and a value for a range is a mean over photon energy. The dip is the lowest clear local minimum from 390 to 750 nm, and its place is only rough.", "r²SCAN puts the filled d bands of Ag too high, so any transitions from them begin too low, in a true metal by some tenths of an eV.", "The lowest plasmon is taken as the first energy at which ε₁ rises through zero with an ε₂ under 2, or under 5 if that zero is sharp. The strongest peak of energy loss can lie far higher."], "structure": {"cell": {"a": 5.192, "c": 25.463}, "sites": [["Y", "6c", 0, 0, 0.1268], ["Y", "6c", 0, 0, 0.377], ["Ag", "6c", 0, 0, 0.2488], ["In", "3a", 0, 0, 0], ["Al", "3b", 0, 0, 0.5]], "relaxed_in": "r²SCAN", "starting_structure": "a calculated one from the Alexandria database"}, "values": {"unscreened_plasma_energy_of_free_electrons_eV": 2.75, "polarisation_of_plasmon_and_onset": "none, as they are those of the mean ε", "lowest_plasmon_eV": 5.02, "interband_onset_eV": null, "reflectance_percent": {"450 nm": 46, "550 nm": 45, "633 nm": 50, "650 nm": 52}, "permittivity_at_633_nm": {"ε1": -1.1, "ε2": 15}, "dip_in_reflectance": {"wavelength_nm": 390, "reflectance_percent": 41}, "interband_ε2": {"0.5 eV": 50, "0.75 eV": 37, "1 eV": 18, "1.25 eV": 25, "1.5 eV": 22, "2 eV": 14, "3 eV": 10, "5 eV": 3.6}, "plasmonic_quality_−ε1/ε2_at_633_nm": 0.08, "colour_CIELAB": {"L*": 74, "a*": 2, "b*": 0, "C*": 2}, "sunlight_absorbed_by_an_opaque_piece_percent": 48, "daylight_through_a_10_nm_film_percent": 32, "width_of_hyperbolic_range_eV": 0.0, "absorption_of_a_small_sphere_in_water_um2_per_um3": {"400 to 700 nm": 19, "700 to 1350 nm": 6.2}, "mean_interband_ε2_from_800_to_2500_nm": 30}, "ground_state": {"method": "r²SCAN", "program": "dft", "energy_above_hull_meV_per_atom": 13, "magnetic_order": "none"}, "notes_on_the_results": {"notes": ["The free electrons' plasma energy is 2.75 eV (2.8 across c and 2.7 along c). The mean ε₁ first rises through zero at 0.40 eV, but with an ε₂ of 43 that is too damped to count as a plasmon. The lowest zero that is sharp, or has little loss, is the plasmon at 5.02 eV. By axis, the lowest plasmons are: 5.02 eV (a zero at 0.40 eV is too damped) across c and 5.03 eV (a zero at 0.40 eV is too damped) along c.", "Up to 8 eV, the mean ε₂ of the transitions between bands has local peaks of 56 at 0.6 eV, 26 at 1.3 eV and 6.6 at 6.4 eV. It is already over 1 at 0.3 eV, the lowest energy that is looked at, so no onset is given. A clear window, in which it stays under 1 just above the plasmon, is looked for only where the plasmon lies under 5 eV.", "Between 0.5 and 5 eV, a small sphere of it in water absorbs with its most prominent peak at 4.87 eV, where its cross-section for each volume is 106 μm² per μm³ and ε is −1.7 + 4.1i. The sphere's plasmon needs ε₁ near −3.5 and a small ε₂.", "From 5.60 eV to 5.72 eV, ε₁ is negative for one polarisation and positive for another. But to count as hyperbolic it has to be larger in size than ε₂ in both, and no such range is 0.05 eV wide. Within that stretch it comes nearest at 5.68 eV, where ε is 0.10 + 6.1i across c and −0.27 + 6.0i along c."]}, "run_times": {"this_property": ["r²SCAN single point with independent-particle optics (8 atoms, 338 k-points, 169-point k-mesh for the optics, 126 bands, k·p interpolation between the k-points): 65 s on 4 vCPUs (AMD EPYC)."]}}